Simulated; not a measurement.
{"formula": "Hg5O4Br2", "space_group": "Ibam", "property": "infrared spectrum", "method": {"name": "r²SCAN, from the harmonic vibrations at Γ and the Born charges", "program": "dft", "known_error": "In our tests of r²SCAN on 200 measured infrared and Raman lines of 41 crystals, half of the frequencies were within 1.6% and nine in ten within 7%, soft ones worst, but no intensity was compared with a measurement."}, "notes": ["By symmetry, the optical modes are 8Ag + 10B1g + 7B2g + 8B3g, seen in Raman spectra alone; 7B1u + 8B2u + 9B3u, seen in infrared spectra alone; and 6Au, seen in neither.", "Only a few kinds of bond are examined in naming a mode's motion, so it may also stretch others.", "The lines are at their harmonic, transverse frequencies. Stability away from Γ wasn't calculated. Intensities are areas, averaged over directions and for a mole of the formula as it's written. A relative one has the largest as 100, and is null where symmetry forbids the line. Brackets give the direction of the field that is absorbed. Only the main shares of the kinetic energy are given.", "The values leave out spin–orbit coupling."], "caution": "Some of these results are doubtful; see the notes after them.", "structure": {"cell": {"a": 6.247, "b": 12.058, "c": 11.678}, "sites": [["Hg", "4a", 0, 0, 0.25], ["Hg", "8g", 0, 0.3433, 0.25], ["Hg", "8j", 0.2148, 0.1421, 0], ["O", "16k", 0.2028, 0.1437, 0.178], ["Br", "8j", 0.2313, 0.3924, 0]], "relaxed_in": "r²SCAN", "starting_structure": "a measured one from the Crystallography Open Database"}, "values": {"infrared_active_lines": 24, "strongest_line_cm-1": 571, "its_intensity_km_per_mol": 1006, "total_intensity_km_per_mol": 3865, "highest_polar_longitudinal_frequency_cm-1": 607, "lines": [{"frequency_cm-1": 24, "symmetry": "B1u (∥ c)", "relative_intensity": 5, "raman_active": false, "kinetic_energy": "Hg 89%"}, {"frequency_cm-1": 28, "symmetry": "B1g", "relative_intensity": null, "raman_active": true, "kinetic_energy": "Hg 92%"}, {"frequency_cm-1": 28, "symmetry": "B3g", "relative_intensity": null, "raman_active": true, "kinetic_energy": "Hg 83%"}, {"frequency_cm-1": 34, "symmetry": "B2g", "relative_intensity": null, "raman_active": true, "kinetic_energy": "Hg 96%"}, {"frequency_cm-1": 41, "symmetry": "B1g", "relative_intensity": null, "raman_active": true, "kinetic_energy": "Hg 87%"}, {"frequency_cm-1": 43, "symmetry": "Ag", "relative_intensity": null, "raman_active": true, "kinetic_energy": "Hg 90%"}, {"frequency_cm-1": 50, "symmetry": "Au", "relative_intensity": null, "raman_active": false, "kinetic_energy": "Hg 91%"}, {"frequency_cm-1": 51, "symmetry": "B3g", "relative_intensity": null, "raman_active": true, "kinetic_energy": "Hg 71%, Br 24%"}, {"frequency_cm-1": 52, "symmetry": "B2u (∥ b)", "relative_intensity": 0, "raman_active": false, "kinetic_energy": "Hg 92%"}, {"frequency_cm-1": 53, "symmetry": "Ag", "relative_intensity": null, "raman_active": true, "kinetic_energy": "Hg 94%"}, {"frequency_cm-1": 53, "symmetry": "B3u (∥ a)", "relative_intensity": 2, "raman_active": false, "kinetic_energy": "Hg 90%"}, {"frequency_cm-1": 54, "symmetry": "B2u (∥ b)", "relative_intensity": 0, "raman_active": false, "kinetic_energy": "Hg 67%, Br 32%"}, {"frequency_cm-1": 57, "symmetry": "Ag", "relative_intensity": null, "raman_active": true, "kinetic_energy": "Hg 81%, Br 19%"}, {"frequency_cm-1": 58, "symmetry": "B1u (∥ c)", "relative_intensity": 1, "raman_active": false, "kinetic_energy": "Hg 88%"}, {"frequency_cm-1": 59, "symmetry": "B3u (∥ a)", "relative_intensity": 0, "raman_active": false, "kinetic_energy": "Hg 94%"}, {"frequency_cm-1": 59, "symmetry": "B2g", "relative_intensity": null, "raman_active": true, "kinetic_energy": "Br 59%, Hg 38%"}, {"frequency_cm-1": 60, "symmetry": "B1g", "relative_intensity": null, "raman_active": true, "kinetic_energy": "Hg 95%"}, {"frequency_cm-1": 66, "symmetry": "B2g", "relative_intensity": null, "raman_active": true, "kinetic_energy": "Hg 57%, Br 39%"}, {"frequency_cm-1": 66, "symmetry": "Au", "relative_intensity": null, "raman_active": false, "kinetic_energy": "Br 94%"}, {"frequency_cm-1": 68, "symmetry": "B3g", "relative_intensity": null, "raman_active": true, "kinetic_energy": "Br 51%, Hg 47%"}, {"frequency_cm-1": 69, "symmetry": "B1u (∥ c)", "relative_intensity": 5, "raman_active": false, "kinetic_energy": "Br 73%, Hg 26%"}, {"frequency_cm-1": 74, "symmetry": "B3g", "relative_intensity": null, "raman_active": true, "kinetic_energy": "Hg 84%"}, {"frequency_cm-1": 78, "symmetry": "B1g", "relative_intensity": null, "raman_active": true, "kinetic_energy": "Hg 95%"}, {"frequency_cm-1": 78, "symmetry": "B3u (∥ a)", "relative_intensity": 2, "raman_active": false, "kinetic_energy": "Hg 88%"}, {"frequency_cm-1": 83, "symmetry": "B3u (∥ a)", "relative_intensity": 10, "raman_active": false, "kinetic_energy": "Br 80%, Hg 20%"}, {"frequency_cm-1": 87, "symmetry": "B2u (∥ b)", "relative_intensity": 0, "raman_active": false, "kinetic_energy": "Br 68%, Hg 32%"}, {"frequency_cm-1": 92, "symmetry": "Au", "relative_intensity": null, "raman_active": false, "kinetic_energy": "Hg 89%"}, {"frequency_cm-1": 96, "symmetry": "B1g", "relative_intensity": null, "raman_active": true, "kinetic_energy": "Br 79%, Hg 20%"}, {"frequency_cm-1": 97, "symmetry": "Ag", "relative_intensity": null, "raman_active": true, "kinetic_energy": "Br 82%, Hg 18%"}, {"frequency_cm-1": 100, "symmetry": "B2u (∥ b)", "relative_intensity": 7, "raman_active": false, "kinetic_energy": "Hg 81%, Br 15%"}, {"frequency_cm-1": 101, "symmetry": "B3u (∥ a)", "relative_intensity": 1, "raman_active": false, "kinetic_energy": "Br 77%, Hg 23%"}, {"frequency_cm-1": 108, "symmetry": "B3u (∥ a)", "relative_intensity": 2, "raman_active": false, "kinetic_energy": "Hg 86%"}, {"frequency_cm-1": 110, "symmetry": "B1g", "relative_intensity": null, "raman_active": true, "kinetic_energy": "Br 76%, Hg 23%"}, {"frequency_cm-1": 110, "symmetry": "B2u (∥ b)", "relative_intensity": 10, "raman_active": false, "kinetic_energy": "Br 63%, Hg 37%"}, {"frequency_cm-1": 113, "symmetry": "B1g", "relative_intensity": null, "raman_active": true, "kinetic_energy": "Hg 69%, Br 22%"}, {"frequency_cm-1": 114, "symmetry": "B2g", "relative_intensity": null, "raman_active": true, "kinetic_energy": "Hg 89%"}, {"frequency_cm-1": 116, "symmetry": "Ag", "relative_intensity": null, "raman_active": true, "kinetic_energy": "Br 83%, Hg 17%"}, {"frequency_cm-1": 120, "symmetry": "B1u (∥ c)", "relative_intensity": 0, "raman_active": false, "kinetic_energy": "Hg 79%, O 20%"}, {"frequency_cm-1": 125, "symmetry": "B3g", "relative_intensity": null, "raman_active": true, "kinetic_energy": "Hg 82%, O 18%"}, {"frequency_cm-1": 191, "symmetry": "B1u (∥ c)", "relative_intensity": 2, "raman_active": false, "kinetic_energy": "O 87%"}, {"frequency_cm-1": 242, "symmetry": "B1g", "relative_intensity": null, "raman_active": true, "kinetic_energy": "O 93%"}, {"frequency_cm-1": 243, "symmetry": "B3u (∥ a)", "relative_intensity": 0, "raman_active": false, "kinetic_energy": "O 94%"}, {"frequency_cm-1": 247, "symmetry": "B3g", "relative_intensity": null, "raman_active": true, "kinetic_energy": "O 88%"}, {"frequency_cm-1": 258, "symmetry": "B2u (∥ b)", "relative_intensity": 53, "raman_active": false, "kinetic_energy": "O 92%"}, {"frequency_cm-1": 261, "symmetry": "Au", "relative_intensity": null, "raman_active": false, "kinetic_energy": "O 94%"}, {"frequency_cm-1": 286, "symmetry": "B2g", "relative_intensity": null, "raman_active": true, "kinetic_energy": "O 90%"}, {"frequency_cm-1": 298, "symmetry": "Ag", "relative_intensity": null, "raman_active": true, "kinetic_energy": "O 98%"}, {"frequency_cm-1": 393, "symmetry": "B1g", "relative_intensity": null, "raman_active": true, "kinetic_energy": "O 96%", "motion": "stretches Hg–O"}, {"frequency_cm-1": 425, "symmetry": "B1u (∥ c)", "relative_intensity": 45, "raman_active": false, "kinetic_energy": "O 85%, Hg 15%", "motion": "stretches Hg–O"}, {"frequency_cm-1": 433, "symmetry": "B3u (∥ a)", "relative_intensity": 42, "raman_active": false, "kinetic_energy": "O 96%", "motion": "stretches Hg–O"}, {"frequency_cm-1": 436, "symmetry": "B2u (∥ b)", "relative_intensity": 10, "raman_active": false, "kinetic_energy": "O 99%", "motion": "stretches Hg–O"}, {"frequency_cm-1": 440, "symmetry": "B2g", "relative_intensity": null, "raman_active": true, "kinetic_energy": "O 95%", "motion": "stretches Hg–O"}, {"frequency_cm-1": 443, "symmetry": "Ag", "relative_intensity": null, "raman_active": true, "kinetic_energy": "O 100%", "motion": "stretches Hg–O"}, {"frequency_cm-1": 449, "symmetry": "B3g", "relative_intensity": null, "raman_active": true, "kinetic_energy": "O 87%", "motion": "stretches Hg–O"}, {"frequency_cm-1": 471, "symmetry": "Au", "relative_intensity": null, "raman_active": false, "kinetic_energy": "O 97%", "motion": "stretches Hg–O"}, {"frequency_cm-1": 525, "symmetry": "B2u (∥ b)", "relative_intensity": 3, "raman_active": false, "kinetic_energy": "O 100%", "motion": "stretches Hg–O"}, {"frequency_cm-1": 530, "symmetry": "Ag", "relative_intensity": null, "raman_active": true, "kinetic_energy": "O 100%", "motion": "stretches Hg–O"}, {"frequency_cm-1": 548, "symmetry": "Au", "relative_intensity": null, "raman_active": false, "kinetic_energy": "O 94%", "motion": "stretches Hg–O"}, {"frequency_cm-1": 550, "symmetry": "B3u (∥ a)", "relative_intensity": 82, "raman_active": false, "kinetic_energy": "O 91%", "motion": "stretches Hg–O"}, {"frequency_cm-1": 556, "symmetry": "B2g", "relative_intensity": null, "raman_active": true, "kinetic_energy": "O 94%", "motion": "stretches Hg–O"}, {"frequency_cm-1": 568, "symmetry": "B1g", "relative_intensity": null, "raman_active": true, "kinetic_energy": "O 92%", "motion": "stretches Hg–O"}, {"frequency_cm-1": 571, "symmetry": "B1u (∥ c)", "relative_intensity": 100, "raman_active": false, "kinetic_energy": "O 91%", "motion": "stretches Hg–O"}, {"frequency_cm-1": 575, "symmetry": "B3g", "relative_intensity": null, "raman_active": true, "kinetic_energy": "O 91%", "motion": "stretches Hg–O"}]}, "ground_state": {"method": "r²SCAN", "program": "dft", "energy_above_hull_meV_per_atom": 0, "magnetic_order": "none"}, "notes_on_the_results": {"notes": ["The second strongest line, at 550 cm⁻¹, is 82% as strong as the strongest, so a small error could make them change places.", "The Born charges, as means over directions and each element's atoms, are 2.33 for Hg, −2.04 for O and −1.74 for Br. A line's dipole needn't follow from the mean Born charges, since their principal values run from 1.41 to 3.12 for Hg and from −2.49 to −1.41 for O.", "The remaining notes are on the crystal's structure and ground state.", "The ground state's band edges weren't searched for again with spin–orbit coupling, so its gap with that may be too wide.", "In r²SCAN, a gap as narrow as this crystal's is often half the real one, or less."]}, "run_times": {"this_property": ["r²SCAN DFPT Γ-point phonons, permittivity and Born charges with their ground state (22 atoms, 96 k-points, further k-points of its own for the field's response): 7.3 min on 16 vCPUs (Intel Xeon).", "r²SCAN DFPT Γ-point phonons with their ground state (22 atoms, 375 k-points): 18 min on 16 vCPUs (Intel Xeon).", "Together these used 6.7 vCPU-hours."]}}